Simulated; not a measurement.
{"fragment": "CH3CH2OH", "formula": "C2H6O", "face": "Cu(111)", "about": "Part of a network of reactions for the thermal atomic layer deposition of Cu on itself. The slab was cut from the crystal at rev-vdW-DF2's lattice (a = 3.608 Å), and is 6.2 Å thick, with its lowest 50% of atoms held. In rev-vdW-DF2's tests of this slab with Cl, CO and an adatom, a finer k-mesh than the energies' moved an energy of adsorption by up to 0.02 eV (1.4%), a wider cell (where the site was the same) by 0.03 eV (2.2%), and more held layers by 0.04 eV (3.0%), where the percentages are of those energies' mean size.", "method": "Plane-wave PAW DFT. rev-vdW-DF2 made the structures and vibrations, from starts that learned potentials proposed, and r²SCAN+rVV10, optB88-vdW and RPBE are single points on those structures. optB88-vdW is close kin to rev-vdW-DF2, so their agreement shows little, and RPBE has no dispersion, so it binds large fragments too weakly. A star marks what is adsorbed. Each fragment is alone in its cell on a clean face, where a film that grows is crowded and rough. Energies are electronic, with no zero-point energy unless they say so. The slab is Cu64, with its lowest 32 atoms held, in a cell of 0.90 nm² by 25 Å, with a dipole correction. Its k-mesh is 2×2 shifted for structures and 4×4 shifted for energies, which are extrapolated from a Gaussian smearing of 0.2 eV. Each energy had a search for lower electronic states. rev-vdW-DF2's also tested for a magnet, and the other methods have spin only where it found one. Free molecules and solids were relaxed in rev-vdW-DF2 too, in cells and meshes of their own, and each method has one cutoff for them and the slab. Atoms count as bonded within 1.22 times the sum of their covalent radii plus 0.1 Å, and hollows of different stacking aren't told apart. Wavenumbers are with the slab held still, so by the reduced mass the stretch of a bond to one of its atoms is too low, by up to about half where that atom is much the lighter.", "search": "The learned potential PET-MAD relaxed 112 starts, which were made by docking it at random sites. It then tried 64 changes to the lowest. Another learned potential relaxed 144 more starts. DFT relaxed 5 of the proposed structures.", "known_errors": ["Against 9 binding energies of H, O and small molecules on Ru, Rh and Ir, derived from measurements, the mean absolute error was 0.33 eV (29% of the mean size) in rev-vdW-DF2, 0.49 (43%) in r²SCAN+rVV10, 0.33 (29%) in optB88-vdW and 0.29 (25%) in RPBE. In rev-vdW-DF2, all of them were too strong. RPBE's error is mostly that of NH₃ and two alkanes, which it binds too weakly or not at all. In rev-vdW-DF2, 7 differences between them of over 0.2 eV (0.61 on average) were 25% off, and 100% had the right sign. So rev-vdW-DF2 missed our pass mark (0.2 eV and 25%, with differences under 50% off and 85% right in sign). Trends between faces are barely tested. No measured case had a halogen, a precursor or a large ligand, or was on Mo or a compound.", "A random 75 early fragments were searched again, about three times as hard and from another seed. In rev-vdW-DF2 that found a state over 0.1 eV lower (3% of a mean formation energy) in 6 of them, by at most 0.8 eV. The larger ones among them had had about 50 to 65 starts on PET-MAD, where later ones have 112."], "adsorption_energy_eV": {"reaction": "CH3CH2OH(g) → CH3CH2OH*", "rev-vdW-DF2": -0.48, "r²SCAN+rVV10": -0.66, "optB88-vdW": -0.55, "RPBE": 0.17, "range": "0.83 eV, 178% of their mean size (0.18 eV without RPBE)", "signs": "differ, but only by RPBE's"}, "formation_energy_eV": {"reaction": "2 CH4(g) + H2O(g) → CH3CH2OH* + 2 H2(g)", "rev-vdW-DF2": 1.18, "r²SCAN+rVV10": 1.18, "optB88-vdW": 1.09, "RPBE": 2.1, "range": "1.01 eV, 73% of their mean size (0.09 eV without RPBE)", "signs": "agree"}, "desorption": {"about": "Whole, by detailed balance with an ideal gas, assuming that every collision sticks with no barrier, on 15 sites a nm². It may react sooner. The adsorbate's atoms vibrate harmonically on a rigid slab, with imaginary modes and those under 50 cm⁻¹ raised to that, which understates the entropy of what is loosely bound.", "°C": [200, 300, 400], "rev-vdW-DF2_zero_point_change_on_adsorbing_eV": 0.02, "free_energy_of_adsorption_at_10_Pa_eV": {"rev-vdW-DF2": [0.68, 0.91, 1.14], "r²SCAN+rVV10": [0.5, 0.73, 0.96], "optB88-vdW": [0.61, 0.84, 1.07]}, "log10_rate_constant_per_s": {"rev-vdW-DF2": [11.3, 12.0, 12.5], "r²SCAN+rVV10": [9.4, 10.5, 11.2], "optB88-vdW": [10.6, 11.4, 12.0], "range": [1.9, 1.5, 1.3]}, "unbound_at_this_structure_or_too_weakly_bound_for_a_rate_in": ["RPBE"]}, "in_rev-vdW-DF2": {"bonded": "no bond to the slab", "bonds_to_the_slab_Å": "none, and the nearest contact is 2.25 Å", "own_bonds_Å": {"C1–H2": 1.1, "C1–H3": 1.1, "C1–H4": 1.1, "C1–C5": 1.51, "C5–H6": 1.1, "C5–H7": 1.11, "C5–O8": 1.46, "O8–H9": 0.98}, "bader_charge_e": -0.01, "bader_charges_e": {"C1": 0.03, "H2": 0.01, "H3": 0.01, "H4": 0.0, "C5": 0.45, "H6": 0.01, "H7": 0.0, "O8": -1.06, "H9": 0.54}, "work_function_eV": {"clean": 5.02, "with_it": 4.21}, "largest_move_of_a_slab_atom_Å": 0.1, "wavenumbers_cm-1": "28 49 55 93 116 161 253 392 444 782 845 1001 1032 1123 1217 1253 1349 1381 1419 1428 1453 2884 2897 2954 2989 3026 3571", "poses_and_their_eV_above_it_on_the_structures_mesh": [["no bond to the slab", 0.0], ["O to 1 Cu", 0.0], ["O to 1 Cu", 0.03]], "structure_Å": "C1 0.00 0.00 3.43; H2 0.74 0.65 3.92; H3 -0.18 -0.88 4.06; H4 0.43 -0.35 2.47; C5 -1.30 0.73 3.18; H6 -1.73 1.09 4.13; H7 -2.04 0.08 2.68; O8 -1.02 1.88 2.34; H9 -1.79 2.48 2.36"}, "run_times": ["a search for a fragment's poses with the learned potential PET-MAD (73 atoms): 592 s on 16 vCPUs (AMD EPYC).", "relaxations with a learned potential, and not DFT (73 atoms): 22 s on one shared H100.", "rev-vdW-DF2 relaxation of a slab, 6 runs (64 to 73 atoms): 33 to 353 s each on 16 vCPUs (AMD EPYC, Intel Xeon).", "rev-vdW-DF2 single point on a slab, with a search for lower electronic states, 4 runs (64 to 73 atoms): 22 to 1,003 s each on 16 vCPUs (AMD EPYC, Intel Xeon).", "r²SCAN+rVV10 single point on a slab, with a search for lower electronic states, 2 runs (64 to 73 atoms): 210 to 700 s each on 16 vCPUs (AMD EPYC, Intel Xeon).", "optB88-vdW single point on a slab, with a search for lower electronic states, 2 runs (64 to 73 atoms): 73 to 81 s each on 16 vCPUs (Intel Xeon).", "RPBE single point on a slab, with a search for lower electronic states, 2 runs (64 to 73 atoms): 50 to 71 s each on 16 vCPUs (AMD EPYC).", "rev-vdW-DF2 force constants of an adsorbate by finite differences in the DFT code, 2 runs (73 atoms): 503 to 821 s each on 16 vCPUs (AMD EPYC)."]}